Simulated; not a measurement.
{"title": "SiH₂(g) → SiH₂*, at the two atoms of one dimer (bare Si and bare Si) on otherwise H-covered Si(001)-2×1", "sort": "addition to dangling bonds", "process": "epitaxy on Si from the vapour, or its doping, pretreatment or contamination", "equation": "SiH₂(g) → SiH₂*", "surface": "H-covered Si(001)-2×1: rows of dimers, eight to a cell. Each dangling bond bears H, except at the reacting site. The site is the two atoms of one dimer (Si and Si), which are bare. What it costs to uncover a site isn't counted. In the equation, * marks a group on the surface.", "molecules": ["silylene"], "series": [{"series": "addition to dangling bonds, as the cover of the other sites changes (reaction: SiH₂(g) → SiH₂*; crystal: Si; face: (001)-2×1; at the two atoms of one dimer (bare Si and bare Si))", "what_changes": "the cover of the other sites", "here": "H"}, {"series": "addition to dangling bonds, as the reaction changes (crystal: Si; face: (001)-2×1; cover of the other sites: H; at the two atoms of one dimer (bare Si and bare Si))", "what_changes": "the reaction", "here": "SiH₂(g) → SiH₂*"}, {"series": "addition to dangling bonds, as the crystal changes (reaction: SiH₂(g) → SiH₂*; face: (001)-2×1; cover of the other sites: H; site: the two atoms of one dimer)", "what_changes": "the crystal", "here": "Si, at the two atoms of one dimer (bare Si and bare Si)"}, {"series": "addition to dangling bonds, as the face changes (reaction: SiH₂(g) → SiH₂*; crystal: Si; cover of the other sites: H)", "what_changes": "the face", "here": "(001)-2×1, at the two atoms of one dimer (bare Si and bare Si)"}, {"series": "addition to dangling bonds, as the site's atoms change (reaction: SiH₂(g) → SiH₂*; crystal: Si; face: (001)-2×1; cover of the other sites: H; site: the two atoms of one dimer)", "what_changes": "the site's atoms", "here": "at the two atoms of one dimer (bare Si and bare Si)"}], "method": {"slab": "The slab has 7 atomic layers, and was built at the bulk's r²SCAN+rVV10 lattice constants. Its lowest two layers are held, as is the underside's ending of H. The top's reconstruction and cover were chosen, and weren't tested against others. For this record DFT relaxed all but the 64 held atoms of the slab's 158 (Si₁₁₂H₄₆), in a periodic cell of 15.37 by 15.37 Å at 90° (2.36 nm²) that is 27.5 Å high.", "dft": "Plane-wave PAW DFT in our DFT code, with a cutoff of 510 eV (around which the plane waves fade out), the single k-point (0.25, 0.25), Gaussian smearing of 0.02 eV and a dipole correction. Each gas is one molecule in a box, at the same cutoff. Structures were converged on r²SCAN+rVV10's own forces, to 0.03 eV/Å unless a doubt says otherwise, by our optimiser, in which a learned potential only chooses the next point. Each energy is then a single point with a search for lower electronic states, magnetic ones included. The values in HSE06-D3(BJ), rev-vdW-DF2 and RPBE are such single points on r²SCAN+rVV10's structures, and not those methods' own minima or saddles. RPBE has no dispersion term, so can put a state that dispersion binds, as it does a large adsorbed molecule, far too high.", "search": "Paths were searched with the potential PET-MAD (PET-MAD-S 1.6, learned from r²SCAN without spin), with D3(BJ) added. From 1 choice of reacting atoms it relaxed 98 poses with the bonds half made, tried to climb from 4 of them to saddles, and drove the bonds from 10 other starts, and found 11 paths, repeats included. One of the lowest paths was then tried in DFT. A lower path, or another reaction altogether, may exist. Any barrier between the gas and the path's start wasn't searched for in DFT.", "clusters": "A value “on a cluster” is the slab's in HSE06-D3(BJ), plus the named method's less HSE06-D3(BJ)'s on H14Si10, which is cut from each structure around the reacting atoms, with H on its 12 cut bonds. A gas is its own cluster. Those runs are our DFT code's, all-electron and scalar-relativistic, with the functionals in x2c-TZVPPall with added diffuse functions, and with no counterpoise correction. CCSD(T) is on restricted Hartree–Fock orbitals, with a frozen core and frozen natural orbitals, in x2c-TZVPPall, and MP2 adds the step to x2c-QZVPPall with diffuse functions, without extrapolating. Whatever the cluster leaves out, such as most of a molecule's binding by dispersion, stays the hybrid's. As a test of the cut, the change from r²SCAN+rVV10 to HSE06-D3(BJ) in the reaction energy differs by 0.00 eV between cluster and slab, or 0% of that value.", "zero_point_terms": "They are harmonic, from the vibrations of 9 atoms at and around the reacting bonds, with all the others held. Each is for r²SCAN+rVV10's own states, and needn't suit a method whose value is between others."}, "known_errors": ["This sort of step missed our check against measurements. Against the measured activation energy of acetylene's sticking on Si(001), with zero-point terms added and the lowest of our mechanisms, r²SCAN+rVV10 was 0.50 eV too low (311% of its size). On the same structures the error was 0.48 eV (302%) in HSE06-D3(BJ), 0.41 eV (255%) in rev-vdW-DF2, 0.01 eV (6%) in RPBE. An apparent activation energy of sticking is only a rough measure of the saddle's energy from the gas.", "In 94 random steps of this kind, a second search with two to four times the tries found a path more than 0.1 eV lower, or one with no barrier, in 6, where barriers averaged 1.0 eV. Six slower ones hadn't ended, and neither search can find a mechanism that wasn't among its routes.", "On our structures, mostly of non-metals, VASP's single points repeated 133 of r²SCAN+rVV10's barriers to 0.008 eV on average (1% of their mean size), and 159 reaction energies to 0.012 eV (1%). A finer k-mesh moved such values by under 0.01 eV on average (under 1%), and by 0.17 eV at most.", "Energies are electronic ones, extrapolated to no smearing, with no zero-point, thermal or entropy terms and no spin–orbit coupling. They hold for this slab and coverage, and the slab's size wasn't varied for this case."], "doubts": ["Some of these results are doubtful; see the notes after them."], "reacting_bonds": {"site_and_mechanism": "the Si atom bridges the two sites", "bonds_to_form": ["Si159–Si11", "Si159–Si12"]}, "outcome": "No barrier was found along this path. DFT followed it downhill to the reacted state. It starts 0.40 eV below the reactants apart, with the gas's nearest atom 3.8 Å from one of the surface's.", "values": [{"quantity": "barrier from the path's start to its end", "definition": "No saddle was found, in r²SCAN+rVV10. The other methods didn't test that.", "eV": {"r²SCAN+rVV10": 0.0}}, {"quantity": "reaction energy", "definition": "The energy of the path's end less that of the reactants apart. It's negative where the step releases energy. The product is the minimum in which this path ends, and may not be the lowest.", "eV": {"r²SCAN+rVV10": -3.85, "CCSD(T) on a cluster": -3.52, "HSE06-D3(BJ)": -3.81, "rev-vdW-DF2": -3.43, "RPBE": -3.12, "ωB97M-V on a cluster": -3.47}, "agreement": "The slab's 3 methods with dispersion agree on the sign, and span 0.42 eV, or 11% of r²SCAN+rVV10's value. RPBE, without dispersion, has the same sign as r²SCAN+rVV10.", "zero_point_term_to_add_eV": {"r²SCAN+rVV10": 0.16}}], "notes": ["HSE06-D3(BJ)'s values, and those on a cluster that build on them, are less sure, since the program warned of the surface before the step (dispersion reference change)."], "states": {"about": "All of these are r²SCAN+rVV10's, unless a key names another method. An atom's number is its place in the cell, and a bonded neighbour is any atom within about 1.3 times the sum of the covalent radii, which at a saddle can be a mere contact. Energies count from the surface before the step, with any arriving gas far away. Stiff vibrations are the harmonic ones above 1300 cm⁻¹, of the atoms around the reacting bonds alone. Bader's charges are left out where their basins were doubtful, and on a slab with covalent bonds between like atoms, where their signs can mislead. Löwdin's are on another scale, and are too positive by the electrons that their orbitals miss, as their mean shows. A slab's gap and edges are those of the whole thin slab at its k-points, surface states and underside included, so they aren't the material's own. Those points omit Γ, so they can overstate even the slab's gap, and serve only to compare states. Where a molecule has no bound empty level, its LUMO is a state of its box. The dipole is the whole cell's, and is positive where its positive end is on top.", "in_order": [{"state": "the surface before the step", "is": "a minimum", "bonded_neighbours_Å": {"Si11": "Si12 2.30, Si23 2.38, Si27 2.38", "Si12": "Si11 2.30, Si28 2.33, Si24 2.33"}, "loewdin_charges_e": {"Si11": -0.14, "Si12": 0.22, "mean of all atoms": 0.04}, "gap_eV": {"r²SCAN+rVV10": 1.17, "HSE06-D3(BJ)": 1.56}, "band_edges_from_the_vacuum_eV": {"r²SCAN+rVV10": {"highest_filled": -5.15, "lowest_empty": -3.97}, "HSE06-D3(BJ)": {"highest_filled": -5.33, "lowest_empty": -3.77}}, "dipole_e_Å": 0.14}, {"state": "the arriving gas", "is": "a molecule of SiH₂", "stiff_vibrations_per_cm": [2040, 2044], "bonded_neighbours_Å": {"Si159": "H161 1.52, H160 1.52"}, "loewdin_charges_e": {"Si159": 0.29, "mean of all atoms": 0.05}, "homo_lumo_gap_eV": {"r²SCAN+rVV10": 2.58, "HSE06-D3(BJ)": 3.01}}, {"state": "the path's start", "is": "no minimum, but the point from which DFT's free relaxation began, as the potential's search placed it", "energy_eV": -0.4, "lengths_Å": {"Si159–Si11": 3.84, "Si159–Si12": 3.86}}, {"state": "the path's end", "is": "a minimum", "energy_eV": -3.85, "lengths_Å": {"Si159–Si11": 2.32, "Si159–Si12": 2.32}, "stiff_vibrations_per_cm": [2189, 2216], "bonded_neighbours_Å": {"Si11": "Si159 2.32, Si23 2.34, Si27 2.34, Si12 2.44", "Si12": "Si159 2.32, Si28 2.34, Si24 2.34, Si11 2.44", "Si159": "H161 1.48, H160 1.48, Si11 2.32, Si12 2.32"}, "loewdin_charges_e": {"Si11": -0.03, "Si12": -0.03, "Si159": 0.33, "mean of all atoms": 0.04}, "gap_eV": {"r²SCAN+rVV10": 1.88, "HSE06-D3(BJ)": 2.3}, "dipole_e_Å": 0.28}]}, "structures": {"about": "Positions in Å of the reacting groups and the atoms that hold them, with the vacuum along +z. The slab is periodic in its plane, so two bonded atoms may be printed a cell apart. The minima and saddles are r²SCAN+rVV10's.", "the path's start": "Si11 8.27 7.69 15.30; Si12 10.51 7.70 14.67; Si23 7.80 5.83 13.86; Si24 11.44 5.74 13.80; Si27 7.81 9.55 13.85; Si28 11.44 9.65 13.79; Si159 10.34 7.88 18.52; H160 9.87 6.49 18.93; H161 9.77 8.51 19.81", "the path's end": "Si11 8.39 7.69 14.90; Si12 10.83 7.69 14.90; Si23 7.80 5.73 13.77; Si24 11.42 5.73 13.77; Si27 7.80 9.65 13.77; Si28 11.42 9.65 13.77; Si159 9.61 7.66 16.87; H160 9.61 6.41 17.66; H161 9.61 8.87 17.73"}, "notes_on_the_results": {"doubts": ["The single point of the arriving gas has a force of 0.24 eV/Å, where the run that made its structure had 0.01."]}, "run_times": ["relaxations with the learned potential PET-MAD and D3(BJ) (158 atoms): 36 s on 8 vCPUs (Intel Xeon).", "search for the step's paths with the learned potential PET-MAD and D3(BJ) (161 atoms): 1,117 s on 16 vCPUs (AMD EPYC).", "r²SCAN+rVV10 relaxation in our DFT code, with the learned potential PET-MAD choosing the steps, 3 runs (158 to 161 atoms): 67 to 379 s each on 16 vCPUs (AMD EPYC).", "r²SCAN+rVV10 single point in our DFT code, with a search for lower electronic states, 5 runs (158 to 161 atoms): 148 to 255 s each on 16 vCPUs (AMD EPYC, Intel Xeon).", "r²SCAN+rVV10 relaxation of a molecule in our DFT code, with the learned potential PET-MAD choosing the steps (3 atoms): 16 s on 8 vCPUs (AMD EPYC).", "r²SCAN+rVV10 single point of a molecule in our DFT code, with a search for lower electronic states (3 atoms): 55 s on 8 vCPUs (AMD EPYC).", "r²SCAN+rVV10 search for saddles and their ends in our DFT code, with the learned potential PET-MAD choosing the steps (161 atoms): 192 s on 16 vCPUs (AMD EPYC).", "rev-vdW-DF2 single point of a molecule in our DFT code, with a search for lower electronic states (3 atoms): 14 s on 8 vCPUs (AMD EPYC).", "RPBE single point of a molecule in our DFT code, with a search for lower electronic states (3 atoms): 8 s on 8 vCPUs (AMD EPYC).", "HSE06-D3(BJ) single point of a molecule in our DFT code, with a search for lower electronic states (3 atoms): 20 s on 8 vCPUs (AMD EPYC).", "rev-vdW-DF2 single point in our DFT code, with a search for lower electronic states, 2 runs (158 to 161 atoms): 67 to 88 s each on 16 vCPUs (AMD EPYC).", "RPBE single point in our DFT code, with a search for lower electronic states, 2 runs (158 to 161 atoms): 57 to 69 s each on 16 vCPUs (AMD EPYC).", "HSE06-D3(BJ) single point in our DFT code, with a search for lower electronic states, 2 runs (158 to 161 atoms): 22 to 23 s each on one H200.", "r²SCAN+rVV10 force constants by finite differences in our DFT code, 2 runs (158 to 161 atoms): 352 to 944 s each on 16 vCPUs (AMD EPYC, Intel Xeon).", "r²SCAN+rVV10 force constants by finite differences in our DFT code (3 atoms): 43 s on 8 vCPUs (AMD EPYC).", "single points of a molecule or a capped cluster in HSE06-D3(BJ), ωB97M-V, r²SCAN+rVV10, in a triple-zeta basis, in our DFT code, 3 runs (3 to 24 atoms): 4 to 47 s each on 8 vCPUs (AMD EPYC).", "CCSD(T) of a molecule or a capped cluster in a triple-zeta basis, with MP2 in a quadruple-zeta one, in our DFT code, 2 runs (21 to 24 atoms): 60 to 183 s each on 32 vCPUs (AMD EPYC).", "CCSD(T) of a molecule or a capped cluster in a triple-zeta basis, with MP2 in a quadruple-zeta one, in our DFT code (3 atoms): 5 s on 8 vCPUs (AMD EPYC)."]}